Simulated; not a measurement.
{"formula": "MoN", "space_group": "P6_3/mmc", "property": "barrier to an atom's migration", "of": {"atom": "N", "mechanism": "vacancy", "path": "the easiest"}, "method": {"name": "r²SCAN in a supercell, on paths from nudged elastic bands in the learned potential PET-MAD", "program": "The DFT code, with UPET 0.3.1 and ASE 3.30 for the paths"}, "notes": ["The barrier is the least energy, above the lowest form of one isolated vacancy, at which the hops that were found join into an endless path. The energy to make the vacancy, its binding to other defects, and zero-point motion are left out.", "The supercell has 72 atoms and repeats every 8.5 Å, with the crystal's lattice held. The vacancy is neutral, since the crystal is a metal.", "The potential's own values and the size corrections come from structures that the learned potential PET-MAD relaxed and DFT didn't. The potential was trained on r²SCAN.", "Each energy has its own size correction, for the strain between the defect and its periodic copies, which the potential finds in a cell of 216 atoms.", "Fixed settings of the search for hops, unless a run says otherwise: BFGS relaxes the defect's forms to 0.015 eV/Å or for 150 steps, whichever comes first. A band starts with 5 to 9 images between its ends, and has springs of 1 eV/Å² and the improved tangent. FIRE moves it to 0.3 eV/Å or for 25 steps, and then, with its top image climbing and looser limits for the others, to 0.04 eV/Å or for 80 steps. A band that passes a resting place is split there. A top image that hasn't settled is then moved on its own, by BFGS. A hop is given up if its ends relax to other places, if over 0.12 eV/Å is left on its top image, or if an atom jumps over 2.2 Å between images. In a larger cell BFGS relaxes each form and saddle to 0.01 eV/Å or for 110 steps, with a saddle kept from moving along its band. Any band still running 120 minutes into the search is stopped, and so is any relaxation at 180 minutes.", "Fixed settings of DFT's correction of a hop: it takes up to 10 quasi-Newton steps, which start from the potential's force constants and move no atom over 0.2 Å. They end once the next is predicted to change the energy by under 0.02 eV, or 0.06 after the last that is allowed, and that change is added. A saddle whose first forces reach 0.15 eV/Å (rms) is also tested by a step off it."], "caution": "Some of these results are doubtful; see the notes after them.", "values": {"barrier_eV": 2.13, "path_crosses_the_crystal": "in the ab plane", "hops_calculated_in_DFT": [{"between": "two N sites", "length_Å": 2.85, "direction": "along a", "saddle_above_the_lowest_form_eV": 2.13}], "neighbours_of_the_moving_atom": {"at_the_limiting_saddle": "3 Mo at 1.91 to 2.06 Å, 1 more Mo at 2.28 Å and 2 N at 2.33 to 2.72 Å", "nearest_other_atom_there": "Mo at 2.40 Å", "nearest_Mo_there_had_they_not_moved": "1.73 to 2.08 Å", "nearest_Mo_when_it_is_on_its_lattice_site": "6 at 2.14 to 2.21 Å"}, "size_correction_in_the_barrier_eV": -0.08, "by_the_learned_potential_alone": {"barrier_eV": 1.98, "energies_along_the_limiting_hop_without_size_correction_eV": [0.0, 0.28, 1.38, 2.05, 1.8, 2.05, 1.39, 0.29, 0.0], "limiting_hop_bows_by_Å": 0.5}}, "structure": {"cell": {"a": 2.846, "c": 11.391}, "sites": [["Mo", "2a", 0, 0, 0], ["Mo", "2b", 0, 0, 0.25], ["N", "4f", "1/3", "2/3", 0.1301]], "relaxed_in": "r²SCAN", "starting_structure": "a calculated one from the Materials Project"}, "ground_state": {"method": "r²SCAN", "program": "dft", "energy_above_hull_meV_per_atom": 47, "magnetic_order": "none"}, "notes_on_the_results": {"notes": ["In the potential, and before any correction for the cell's size, the limiting hop has a resting place on the way, 0.26 eV below the saddle.", "On the potential's vacancy and saddle, r²SCAN found forces of 0.21 eV/Å (rms). Relaxing them in r²SCAN moved atoms by up to 0.11 Å. That took 1 step for the vacancy and 2 steps for the saddle.", "Joining hops into one network in all three directions takes 3.83 eV, by a calculation that rests partly on structures which only the potential relaxed.", "In the supercell the potential has 2.05 eV for the saddle that limits its own easiest path, and on the same structures, with no atom moved, a second potential, PET-OMat, has 2.21 eV.", "The search follows a limited number of forms and hops, and can miss a lower path. Of 5 candidate hops, 4 were followed to a saddle.", "The remaining notes are on the crystal's structure and ground state.", "Another structure of this formula, a measured one (COD 1532798) in space group P6_3mc, lies 14 meV per atom below the crystal."]}, "run_times": {"this_property": ["The learned potential PET-MAD, relaxations and nudged elastic bands for a vacancy's hops (71 atoms, at least 4 paths, minima and saddles relaxed again with 215 atoms): 12 min on 16 vCPUs (AMD EPYC).", "The learned potential PET-MAD, finite-difference Hessian to precondition DFT's steps, 2 runs (71 atoms): 54 to 61 s each on 4 vCPUs (AMD EPYC).", "r²SCAN single point, 6 runs (71 atoms, 100 k-points): 51 s to 6.0 min each on 16 vCPUs, summing to 18 min.", "Together these used 8.2 vCPU-hours."]}}